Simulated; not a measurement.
{"formula": "ScAgAl2", "space_group": "P4/mmm", "property": "Bader charges", "method": {"name": "r²SCAN, with Bader's analysis of the density", "program": "our DFT code", "known_error": "In our tests on over 100 crystals, our DFT code's and VASP's mean charges of an element differed by 0.01 e in the median, and by about 0.3 e at most, in perchlorates, where our DFT code's match a calculation with all the electrons."}, "notes": ["A Bader charge is not an oxidation state: in a salt it's usually smaller, and in an alloy it also counts how the atoms share the space.", "Our own script averages the atoms' charges, and gives any maximum of the density on a bond between two like atoms of a non-metal or metalloid to those atoms.", "Electrons between the atoms, as in an electride, count as an atom's unless the density has a maximum there."], "structure": {"cell": {"a": 4.136, "c": 4.118}, "sites": [["Sc", "1a", 0, 0, 0], ["Ag", "1c", 0.5, 0.5, 0], ["Al", "2e", 0, 0.5, 0.5]], "relaxed_in": "r²SCAN", "starting_structure": "a calculated one from the Alexandria database"}, "values": {"mean_charges_e": {"Sc": 1.41, "Ag": -1.26, "Al": -0.08}, "mean_basin_volumes_Å3": {"Sc": 11.4, "Ag": 23.5, "Al": 17.8}}, "ground_state": {"method": "r²SCAN", "program": "our DFT code", "energy_above_hull_meV_per_atom": 57, "magnetic_order": "none"}, "notes_on_the_results": {"notes": ["The remaining notes are on the crystal's structure and ground state.", "Another structure of this formula, one from Alexandria in space group Pnma, lies 38 meV per atom below the crystal."]}, "run_times": {"this_property": ["Our DFT code, r²SCAN single point with Bader charges (4 atoms, 2,816 k-points): 17 s on 4 vCPUs (Intel Xeon)."]}}